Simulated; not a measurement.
{"material": "amorphous Si₅₄H₄₆ at 1.704 g/cm³", "family": "covalent amorphous films", "design": {"base": "Si", "second": "H", "second_percent": 46, "third": null, "third_percent": 0, "fourth": null, "fourth_percent": 0, "packing": 83}, "nominal_atomic_percent": {"H": 46.0, "Si": 54.0}, "method": "One cell of this glass, which learned potentials quenched from the melt and DFT then relaxed. One cell's values scatter about the glass's. Springs hindered gas molecules from forming while it was hot, and where there is Si they also hinder any O from bonding to C or H. The density is an input. So fast a quench leaves far more dangling bonds than a real film has, and the composition may really crystallise or unmix. VASP then calculated the cells in r²SCAN+rVV10 at one k-point, without spin. A cell counts as relaxed if no force is over 0.15 eV/Å. A learned potential proposes how the ions follow a strain or a field, and directions in which it slides are pinned. That can leave one cell's modulus a fifth too high. The moduli are Voigt's averages, an upper bound. Neighbours are counted within 0.4 Å of the sum of their covalent radii but not across four-membered rings, and their means are over the atoms other than hydrogen. The mean bond length averages each kind of bond's median, and leaves out bonds to hydrogen. The formation energy is from the elements' crystals and molecules, whose runs had their own cutoff and k-meshes, with no correction. The electrons' responses are plain r²SCAN's. The spectrum is of independent electrons on a finer mesh, with the empty bands raised by HSE06's shift. The index is at 633 nm, from ε∞ in a finite field, with that spectrum's dispersion. A defect's absorption can pull a cell's index below √ε∞.", "check_against_measurements": {"summary": "Against measurements on deposited films, at their measured densities, this method's mean error, and its root-mean-square error in a change, were: Young's modulus 15% high and 31% (9 cases, and 4 with no value); index 31% high and 76% (10 cases, and 7 with no value); dielectric constant κ 4% low and 23% (13 cases, and 1 with no value). Over amorphous materials of all sorts, they were 1% high and 2% for 50 bond lengths, and 1% high and 13% for 53 coordination numbers. The index did no better than predicting no change. No formation energy or thermal conductivity was compared.", "properties": {"Young's modulus": {"bar": "missed, with an error in a change of 31%, against a bar of 22% and 143% for predicting no change", "least_change_taken_as_resolved": "37%"}, "dielectric constant κ": {"bar": "missed, with an error in a change of 23%, against a bar of 15% and 40% for predicting no change", "least_change_taken_as_resolved": "27%"}, "mean bond length": {"bar": "missed, with an error in a change of 2.7% among films, against a bar of 2% and 22% for predicting no change", "least_change_taken_as_resolved": "4%"}, "mean coordination number": {"bar": "missed, with an error in a change of 13% (15% among films), against a bar of 10% and 69% for predicting no change", "least_change_taken_as_resolved": "17%"}}, "failed": {"refractive index": "an error in a change of 76%, against a bar of 3.5% and 18% for predicting no change"}}, "doubts": ["Its gap in r²SCAN is under 0.25 eV on the spectrum's finer mesh, and defect levels often inflate such a cell's ε∞, which here is 7.6."], "atoms_in_the_cell": {"H": 68, "Si": 80}, "density_g_per_cm3": 1.704, "youngs_modulus_gpa": 40.787, "mean_coordination": 3.975, "mean_bond_length_angstrom": 2.352, "formation_energy_ev_per_atom": 0.169, "pressure_gpa": 0.298, "static_dielectric_constant": 9.234, "refractive_index": 2.789, "bulk_modulus_gpa": 25.619, "shear_modulus_gpa": 16.517, "electronic_dielectric_constant": 7.595, "hse06_gap_between_levels_at_gamma_ev": 0.456, "failures": [], "structure_from_the_learned_potential": {"cubic_cell_side_angstrom": 13.116, "positions_angstrom": {"H": [[0.525, 5.811, 7.833], [7.185, 4.351, 3.094], [6.027, 5.226, 7.438], [10.52, 11.754, 10.833], [3.034, 1.699, 12.705], [6.043, 11.849, 0.327], [6.34, 5.836, 0.898], [7.235, 7.789, 12.668], [8.042, 8.288, 8.295], [4.97, 5.509, 11.11], [11.809, 5.718, 12.69], [7.532, 0.255, 2.172], [0.611, 2.206, 4.28], [2.486, 9.105, 7.372], [4.615, 7.334, 4.367], [0.091, 9.741, 6.493], [3.591, 11.57, 5.668], [11.756, 5.424, 5.254], [11.699, 1.44, 11.641], [11.062, 2.449, 3.494], [7.189, 3.28, 11.504], [1.115, 3.044, 2.134], [10.64, 0.274, 0.161], [8.807, 4.197, 10.399], [8.29, 0.333, 0.238], [7.122, 5.881, 10.331], [0.022, 11.835, 12.51], [12.287, 3.124, 12.963], [2.192, 6.532, 11.435], [8.892, 7.718, 1.116], [1.513, 7.351, 9.323], [8.452, 5.041, 12.985], [4.346, 3.267, 0.233], [3.772, 12.439, 0.124], [3.011, 1.655, 1.776], [0.444, 7.476, 5.833], [7.027, 9.63, 9.52], [3.766, 9.609, 3.129], [3.415, 3.751, 11.508], [11.393, 6.36, 8.237], [4.297, 3.374, 2.561], [6.096, 8.995, 5.191], [2.42, 7.783, 3.401], [9.272, 6.299, 9.427], [10.491, 4.288, 0.89], [11.647, 12.616, 2.364], [5.707, 0.685, 13.001], [12.232, 1.277, 6.954], [10.279, 10.97, 8.513], [12.595, 4.912, 3.518], [2.189, 10.65, 12.564], [10.105, 4.206, 8.709], [9.178, 2.742, 12.756], [9.074, 8.059, 11.035], [2.152, 1.783, 5.515], [2.373, 6.48, 6.41], [11.928, 1.745, 1.561], [4.584, 6.825, 7.154], [5.488, 7.797, 9.663], [8.376, 6.343, 2.842], [9.899, 12.472, 3.468], [4.7, 10.865, 4.272], [10.149, 2.266, 7.435], [0.059, 11.063, 4.627], [11.6, 5.205, 10.724], [12.745, 7.72, 10.744], [10.407, 7.41, 4.264], [2.887, 4.261, 4.328]], "Si": [[1.683, 1.457, 12.138], [2.511, 12.093, 6.547], [0.521, 3.495, 12.458], [3.893, 9.93, 1.686], [9.335, 11.194, 11.548], [6.216, 2.658, 10.57], [7.677, 12.485, 10.465], [4.298, 12.794, 10.043], [12.64, 0.509, 1.958], [8.72, 6.153, 6.038], [10.9, 3.535, 7.65], [10.533, 4.703, 5.676], [9.103, 8.169, 7.262], [6.183, 12.762, 8.579], [3.043, 4.553, 8.729], [8.684, 12.109, 6.141], [10.156, 12.316, 7.86], [0.511, 12.278, 5.365], [11.629, 1.178, 10.178], [0.131, 12.726, 9.398], [1.001, 7.859, 2.941], [4.195, 7.983, 0.396], [9.359, 0.728, 9.461], [8.5, 1.219, 5.107], [2.811, 11.943, 1.157], [3.851, 4.102, 1.349], [11.931, 8.796, 10.107], [9.446, 12.527, 0.344], [2.915, 1.351, 6.715], [9.105, 3.901, 0.556], [2.158, 0.759, 9.974], [0.909, 0.84, 3.784], [12.332, 12.929, 7.212], [0.094, 5.779, 2.475], [6.074, 10.531, 1.011], [11.255, 7.835, 8.065], [7.44, 4.756, 7.368], [5.338, 6.146, 3.824], [8.163, 3.342, 2.617], [12.963, 4.643, 10.524], [5.82, 11.795, 4.554], [1.212, 5.908, 9.15], [9.868, 2.964, 4.219], [2.351, 10.366, 8.163], [3.955, 10.513, 9.892], [10.077, 8.98, 11.639], [11.932, 6.63, 0.73], [3.609, 5.759, 6.82], [9.087, 9.813, 5.604], [4.439, 4.238, 10.548], [7.601, 6.685, 4.059], [7.163, 1.31, 3.143], [0.514, 10.435, 9.755], [5.05, 0.819, 3.96], [9.51, 11.483, 2.428], [11.091, 9.733, 2.351], [2.315, 7.789, 12.216], [8.229, 5.259, 9.558], [1.904, 2.506, 8.464], [6.154, 8.799, 12.503], [5.006, 6.093, 1.512], [2.212, 9.9, 11.274], [5.88, 0.558, 11.53], [0.807, 12.768, 0.252], [7.321, 10.767, 2.943], [12.718, 2.928, 8.969], [3.035, 0.553, 2.773], [10.257, 8.212, 0.776], [10.899, 8.809, 4.489], [6.58, 11.389, 6.749], [0.585, 8.134, 0.567], [4.207, 4.431, 5.014], [12.509, 8.474, 6.168], [0.335, 9.921, 2.027], [7.334, 8.956, 4.359], [7.328, 1.71, 8.713], [4.901, 2.296, 5.774], [1.499, 4.249, 1.341], [5.812, 9.145, 10.207], [7.122, 2.531, 6.58]]}}, "structure_relaxed_by_dft": {"cubic_cell_side_angstrom": 13.116, "positions_angstrom": {"H": [[0.507, 5.732, 7.8], [7.098, 4.395, 3.059], [6.02, 5.16, 7.511], [10.54, 11.666, 10.775], [3.06, 1.714, 12.743], [6.135, 11.879, 0.329], [6.321, 5.897, 0.957], [7.241, 7.806, 12.69], [8.005, 8.284, 8.362], [4.996, 5.408, 11.146], [11.734, 5.671, 12.705], [7.528, 0.288, 2.086], [0.646, 2.222, 4.293], [2.425, 9.115, 7.312], [4.55, 7.348, 4.448], [12.937, 9.948, 6.64], [3.619, 11.559, 5.71], [11.735, 5.521, 5.246], [11.736, 1.464, 11.645], [11.038, 2.599, 3.403], [7.206, 3.245, 11.414], [1.13, 2.944, 2.049], [10.723, 0.18, 0.108], [8.894, 4.126, 10.381], [8.359, 0.366, 0.158], [7.168, 5.818, 10.383], [0.038, 11.878, 12.465], [12.298, 3.101, 12.949], [2.239, 6.476, 11.417], [8.847, 7.735, 1.162], [1.498, 7.34, 9.269], [8.405, 5.014, 12.958], [4.365, 3.34, 0.237], [3.808, 12.497, 0.072], [3.041, 1.716, 1.782], [0.524, 7.738, 5.966], [6.985, 9.643, 9.525], [3.74, 9.647, 3.134], [3.419, 3.634, 11.49], [11.387, 6.357, 8.229], [4.282, 3.42, 2.584], [6.034, 9.101, 5.203], [2.405, 7.696, 3.424], [9.31, 6.268, 9.419], [10.467, 4.236, 0.857], [11.69, 12.552, 2.397], [5.701, 0.701, 12.982], [12.32, 1.293, 6.946], [10.336, 10.968, 8.47], [12.592, 4.805, 3.538], [2.186, 10.599, 12.579], [10.113, 4.131, 8.683], [9.091, 2.682, 12.762], [9.067, 7.984, 11.055], [2.239, 1.762, 5.468], [2.391, 6.524, 6.438], [11.877, 1.702, 1.59], [4.634, 6.806, 7.193], [5.5, 7.744, 9.686], [8.337, 6.39, 2.898], [9.849, 12.549, 3.402], [4.672, 10.869, 4.332], [10.186, 2.235, 7.312], [0.112, 11.051, 4.632], [11.565, 5.181, 10.713], [12.758, 7.681, 10.763], [10.391, 7.391, 4.31], [2.85, 4.244, 4.366]], "Si": [[1.716, 1.474, 12.151], [2.533, 12.091, 6.577], [0.528, 3.5, 12.438], [3.87, 9.965, 1.689], [9.363, 11.12, 11.529], [6.218, 2.597, 10.509], [7.734, 12.467, 10.495], [4.269, 12.719, 10.069], [12.641, 0.486, 1.974], [8.689, 6.202, 6.087], [10.918, 3.507, 7.604], [10.527, 4.78, 5.689], [9.074, 8.205, 7.331], [6.177, 12.699, 8.65], [3.038, 4.554, 8.737], [8.889, 12.166, 6.046], [10.228, 12.339, 7.87], [0.557, 12.275, 5.354], [11.652, 1.184, 10.186], [0.154, 12.712, 9.411], [0.986, 7.785, 2.962], [4.147, 8.007, 0.403], [9.385, 0.725, 9.472], [8.533, 1.265, 5.025], [2.852, 11.988, 1.11], [3.824, 4.144, 1.363], [11.922, 8.763, 10.157], [9.475, 12.506, 0.295], [2.947, 1.34, 6.712], [9.066, 3.874, 0.533], [2.171, 0.771, 9.981], [0.934, 0.853, 3.782], [12.403, 12.942, 7.213], [0.054, 5.715, 2.502], [6.053, 10.547, 0.985], [11.232, 7.837, 8.105], [7.451, 4.752, 7.408], [5.281, 6.179, 3.869], [8.103, 3.397, 2.612], [12.946, 4.652, 10.519], [5.811, 11.81, 4.409], [1.184, 5.89, 9.124], [9.856, 3.08, 4.176], [2.314, 10.339, 8.164], [3.912, 10.434, 9.904], [10.069, 8.901, 11.678], [11.893, 6.567, 0.756], [3.617, 5.775, 6.846], [9.069, 9.81, 5.613], [4.432, 4.166, 10.539], [7.545, 6.72, 4.112], [7.164, 1.319, 3.085], [0.493, 10.41, 9.779], [5.051, 0.873, 3.936], [9.529, 11.489, 2.4], [11.098, 9.73, 2.369], [2.266, 7.726, 12.228], [8.278, 5.214, 9.592], [1.912, 2.505, 8.441], [6.132, 8.786, 12.523], [4.97, 6.144, 1.551], [2.173, 9.843, 11.295], [5.883, 0.516, 11.517], [0.818, 12.779, 0.249], [7.339, 10.749, 2.892], [12.728, 2.929, 8.951], [3.043, 0.579, 2.742], [10.235, 8.177, 0.83], [10.884, 8.795, 4.494], [6.686, 11.893, 6.57], [0.566, 8.045, 0.615], [4.179, 4.442, 5.032], [12.455, 8.593, 6.245], [0.334, 9.878, 2.042], [7.281, 8.998, 4.385], [7.369, 1.679, 8.644], [4.924, 2.318, 5.782], [1.468, 4.223, 1.34], [5.794, 9.106, 10.228], [7.158, 2.555, 6.535]]}}, "run_times": ["melt and quenches on learned NEPs in LAMMPS, and an anneal on PET-MAD-S 1.6, 6 runs (147 to 148 atoms): 4,456 to 7,806 s each on 4 vCPUs (AMD EPYC, Intel Xeon).", "r²SCAN+rVV10 relaxation in VASP, 6 runs (147 to 148 atoms): 428 to 854 s each on 16 vCPUs (AMD EPYC, Intel Xeon).", "r²SCAN response to a field in VASP, 3 runs (147 to 148 atoms): 809 to 2,265 s each on 16 vCPUs (AMD EPYC, Intel Xeon).", "r²SCAN+rVV10 force constants in VASP, 3 runs (147 to 148 atoms): 409 to 632 s each on 16 vCPUs (AMD EPYC, Intel Xeon).", "r²SCAN+rVV10 elastic constants in VASP, 6 runs (147 to 148 atoms): 664 to 1,122 s each on 16 vCPUs (AMD EPYC, Intel Xeon).", "HSE06 levels in VASP, 4 runs (147 to 148 atoms): 75 to 595 s each on 16 vCPUs (AMD EPYC, Intel Xeon).", "r²SCAN optical spectrum in VASP, 4 runs (147 to 148 atoms): 361 to 608 s each on 16 vCPUs (AMD EPYC).", "r²SCAN response to a field in VASP, with no result: 84 s on 16 vCPUs (AMD EPYC)."]}